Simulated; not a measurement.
{"formula": "GaN", "space_group": "F-43m", "property": "relaxed structure and ground state", "method": {"name": "r²SCAN+D4", "program": "dft", "in_general": "The crystal is relaxed with density functional theory in a plane-wave PAW code, using r²SCAN+D4, with spin. That is r²SCAN, a meta-GGA functional, with the D4 correction for dispersion forces. DFT starts from a learned potential's guess (PET-MAD or PET-OMat) where that lies near the starting structure, and from the starting structure too where the guess goes far. A few collinear magnetic orders are tried wherever a moment survives, and the relaxation keeps the starting symmetry unless such an order lowers it. All this is at 0 K, for perfectly ordered crystals, without zero-point energy, spin–orbit coupling or a Hubbard U. D4 adds an attraction between pairs of atoms, whose strength goes by their elements, their numbers of neighbours and their estimated charges, and a term for triples. For many elements the pairs' strength can change abruptly with the number of neighbours, which put steps of up to 40 meV per atom in the energies of their measured crystals as we scaled the cells. Such steps turned up with Be, Na, Mg, K, Ca, Cr, Mn, Fe, Co, Ni, Rb, Sr, Tc, Ru, Pd, In, Sn, Cs, Ba, Eu, Re, Os, Tl and Pb, though seldom with some of them. Smaller ones, of up to about 7 meV per atom, also turned up with some of the other elements, most often Mo and W."}, "values": {"volume_Å3_per_atom": 11.26, "density_g_per_cm3": 6.17, "formation_energy_eV_per_atom": -0.714, "band_gap_eV": 2.24, "least_direct_gap_eV": 2.24, "magnetic_order": "none"}, "structure": {"cell": {"a": 4.483}, "sites": [["Ga", "4a", 0, 0, 0], ["N", "4c", 0.25, 0.25, 0.25]], "relaxed_in": "r²SCAN+D4", "starting_structure": "a calculated one from the Open Quantum Materials Database", "before_relaxation": {"space_group": "F-43m", "cell": {"a": 4.516}, "sites": [["Ga", "4a", 0, 0, 0], ["N", "4c", 0.25, 0.25, 0.25]]}}, "notes_on_the_results": {"notes": ["Relaxed GaN: space group F-43m, 2 atoms in the primitive cell, 11.26 Å³ per atom, 6.17 g/cm³", "Neighbours: Ga has 4 N at 1.94 Å [GaN₄ tetrahedron]. N has 4 Ga at 1.94 Å. The shortest Ga–Ga distance is 3.17 Å.", "Formation energy: −0.714 eV per atom, from α-Ga (space group Cmce) and N₂ molecules.", "Magnetism: no moments survive from a start with parallel spins.", "Band gap (r²SCAN+D4): 2.24 eV, direct, at Γ."]}, "run_times": {"this_calculation": ["r²SCAN+D4 single point, 2 runs (2 atoms): 2 s (12×12×12 k-mesh) and 3 s (7×7×7 k-mesh, spin-polarised) on 4 vCPUs (AMD EPYC).", "r²SCAN+D4 relaxation (2 atoms, 7×7×7 k-mesh, 4 steps): 4 s on 4 vCPUs (AMD EPYC).", "r²SCAN+D4 single point with band energies, 2 runs (2 atoms, 7×7×7 k-mesh): 2 s (bands at 96 k-points) and 2 s (bands at 2 k-points) on 4 vCPUs (AMD EPYC).", "Together these used 52 vCPU-seconds."]}}